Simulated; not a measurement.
{"material": "A free film of polar orthorhombic (Pca2₁) HfO2 with (001) faces, 2 layers of cations thick, at its crystal's own lattice, with 2 × (H2O taken up) on each face of the cell", "series": ["A free film of polar orthorhombic (Pca2₁) HfO2 with (001) faces, 2 layers of cations thick, at its crystal's own lattice, with both faces ended alike. What changes is the ending.", "A free film of polar orthorhombic (Pca2₁) HfO2 with (001) faces, at its crystal's own lattice, with 2 × (H2O taken up) on each face of the cell. What changes is the thickness.", "A free film of polar orthorhombic (Pca2₁) HfO2 with (001) faces, 2 layers of cations thick, at its crystal's own lattice, with 2 × (H2O taken up) on each face of the cell. What changes is what cancels the polarisation's bound charge.", "A free film of HfO2 with faces that come from the fluorite cube's {100}, 2 layers of cations thick, at its crystal's own lattice, with 2 × (H2O taken up) on each face of the cell. What changes is the phase and its face.", "A free film of a compound in the phase polar orthorhombic (Pca2₁) with (001) faces, 2 layers of cations thick, at its crystal's own lattice, with 2 × (H2O taken up) on each face of the cell. What changes is the compound."], "method": "Plane-wave PAW DFT in VASP 6.6.1, with static nuclei and a 600 eV cutoff, on a neutral periodic film of Hf4O12H8 with 14 Å of vacuum and a dipole correction. It was cut from the crystal's r²SCAN+rVV10 structure (indexed on a cell of 5.225, 5.015 and 5.038 Å at 90.0°, 90.0° and 90.0°), with a face of 5.015 × 5.225 Å at 90.0°. Energies are on a 2×2 k-mesh that is shifted off Γ. Levels are on a 2×2 one with Γ, which can miss a band's edge, and so are HSE06's energies, as differences from r²SCAN+rVV10's. One-shot HSE06 is HSE06's energy and levels on r²SCAN+rVV10's orbitals, without self-consistency. There is no vibrational energy, substrate or electrode. The learned potential PET-MAD, with an electrostatic term of ours, relaxed 1086 arrangements of a face on 1 cut of the crystal, with the inside held, and then 49 whole films. It also relaxed 3 starts made from the forms that like films take at another thickness or strain, in a smaller cell or in a like compound. This film comes from such a start. With steps from PET-MAD, r²SCAN+rVV10 relaxed 7 structures, and this is the lowest that keeps the phase. The others ended +0.00, +0.01, +0.01, -0.39, -0.44 and -0.44 eV from it. One that only DFT keeps may have little or no barrier against leaving its phase. No larger cell was searched, and no other phase unless this film or a like one fell into it. Every atom was free, with no symmetry. The other functionals' values are single points on that structure and on its crystal's. By our own marks, a film keeps its phase if at most a twentieth of its middle layers' bonds break, as few are new, and as vectors they lie within 0.35 Å of the crystal's on average. A bond that moves by over 1.2 Å counts as broken.", "known_errors": ["r²SCAN+rVV10's adsorption energies of water, with no vibrations, against 10 heats measured on oxides' powders: 39% off on average (our mark is 25%), and 10 are too large in size; the changes between them are 59% off (mark 50%), and 26 of 33 go the right way. This missed our marks.", "r²SCAN+rVV10's adsorption energies of water and ammonia, with no vibrations, against 6 from thermal desorption off single faces of TiO2 and MgO: 24% off on average (our mark is 25%), and 5 are too large in size; the changes between them are 40% off (mark 50%), and 6 of 6 go the right way. This met our marks.", "r²SCAN+rVV10's surface energies with water, against 7 measured on powders: 62% off on average (our mark is 25%), and 0 are too large in size; the changes between them are 92% off (mark 50%), and 13 of 17 go the right way. This missed our marks.", "The crystals' ionisation energies in HSE06, one-shot or self-consistent, against 9 from photoemission on oxides and GaN: 7% off on average (our mark is 10%), and 3 are too large in size; the changes between them are 71% off (mark 50%), and 24 of 27 go the right way. This missed our marks.", "A search with twice the effort, from another seed, found a lower form, by over 0.02 J/m², in 3 of 34 films with an ending or moved ions that keep their phase. The largest gain was 0.09 J/m², or 8% of their mean surface energy.", "The records give the forms so found, but a film with no such start may have missed as much.", "With hydrogen on the faces, the levels depend on which of several nearly tied arrangements is lowest. In 33 of our first 94 watered films with several forms, those within 0.1 eV of each other differed by over 0.5 eV in the vacuum's step, and by up to 1.9 eV, or 30% of an ionisation energy.", "In PBEsol, Quantum ESPRESSO's energies for each area differ from VASP's by 1.1% on average, in 82 of our bare films.", "On average over the 348 of our bare HfO2 films that had both, one-shot HSE06 differs from self-consistent HSE06 by 0.3% in the energy for each area, +0.05 eV (+0.6%) in the ionisation energy and +0.13 eV (+2.5%) in the gap.", "Another code, our DFT code, with its own PAW files, puts the polar, antipolar and tetragonal crystals' r²SCAN+rVV10 energies over the monoclinic's within 2.1 meV per cation of VASP's, and within 3.5%."], "doubts": ["Some of these results are doubtful; see the notes after them."], "thickness_at_the_crystal's_density_nm": 0.5, "r²SCAN+rVV10_phase": "Of the 14 bonds that its middle has as cut, it has broken 0, and it has made 0 new. As vectors they lie 0.23 Å from the crystal's. The coordination there is 7.1. So it keeps its phase. It is only metastable, as another film that was found lies 0.44 eV a cell (110 meV per cation) lower in r²SCAN+rVV10, at the same lattice. Of the 14 bonds that that one's middle has as cut, it has broken 2, and it has made 0 new. As vectors they lie 0.59 Å from the crystal's. The coordination there is 6.7. So it has left its phase, as it was cut.", "energies": {"about": "The film's energy over that of its crystal and the gases, for the area of its two faces, so it's their mean. The cell takes up 4 H2O, as free molecules at 0 K.", "excess_energy_J_per_m2": {"r²SCAN+rVV10": -0.052, "r²SCAN": -0.083, "PBEsol": -0.134, "LDA": -0.47, "one-shot HSE06": 0.054, "HSE06": 0.049}, "the_compound's_usual_phase": "monoclinic (P2₁/c)", "the_film's_energy_over_that_phase's_crystal_and_the_gases_meV_per_cation": {"r²SCAN+rVV10": 1.9, "r²SCAN": -6.4, "PBEsol": -49.4, "LDA": -335.8, "one-shot HSE06": 116.4, "HSE06": 112.6}, "its_own_crystal's_part_of_that_meV_per_cation": {"r²SCAN+rVV10": 44.8, "r²SCAN": 61.7, "PBEsol": 60.0, "LDA": 48.6, "one-shot HSE06": 71.9, "HSE06": 72.4}, "coverage": "7.63 × (H2O taken up) per nm²", "energy_of_the_change_from_the_bare_film_eV": {"for": "each (H2O taken up)", "r²SCAN+rVV10": -1.439, "r²SCAN": -1.248, "PBEsol": -1.235, "LDA": -1.738, "one-shot HSE06": -0.981, "HSE06": -0.981, "methods_agree_on_the_sign": "yes"}}, "r²SCAN+rVV10_stress": {"about": "The film's stress beyond its crystal's, as the mean of its two faces. It's positive where a face would shrink, and x is along the cell's first axis.", "excess_stress_N_per_m": {"xx": -1.7, "yy": 0.66, "xy": 0.15}}, "r²SCAN+rVV10_polarisation": {"the_crystal's_bound_charge_by_formal_charges": "0.91 e on each face of the cell (56 μC/cm²), positive on the bottom", "cations'_mean_shift_against_the_anions_along_x_y_and_the_normal_A": {"in_the_crystal": [0.0, 0.0, -0.287], "in_the_film's_middle": [-0.037, 0.042, -0.081]}, "about_that_shift": "The film's is only rough, and can be about 0.1 Å off. It's taken from the anions that are bonded to its middle cations, so it weighs them unevenly and takes in the next layers too."}, "levels_eV": {"the_top's_vacuum_over_the_bottom's": {"r²SCAN+rVV10": 0.39, "r²SCAN": 0.39, "PBEsol": 0.32, "LDA": 0.31, "HSE06": 0.43}, "about_the_edges": "Against the vacuum beside each face. The film's own edges are its last filled and first empty levels, wherever in the film they lie. The crystal's edges are those of the bulk, placed by the mean potential at the middle layers' cations, so they leave out surface states and confinement.", "the_film's_own_edges": {"r²SCAN+rVV10": {"top": {"ionisation_energy": 5.76, "electron_affinity": 1.1}, "bottom": {"ionisation_energy": 5.37, "electron_affinity": 0.71}, "gap": 4.65}, "one-shot HSE06": {"top": {"ionisation_energy": 6.52, "electron_affinity": 1.1}, "bottom": {"ionisation_energy": 6.13, "electron_affinity": 0.71}, "gap": 5.43}, "HSE06": {"top": {"ionisation_energy": 6.49, "electron_affinity": 1.15}, "bottom": {"ionisation_energy": 6.06, "electron_affinity": 0.72}, "gap": 5.34}}, "the_crystal's_edges": {"r²SCAN+rVV10": {"top": {"ionisation_energy": 5.87, "electron_affinity": 0.87}, "bottom": {"ionisation_energy": 5.48, "electron_affinity": 0.48}, "gap": 5.01}, "one-shot HSE06": {"top": {"ionisation_energy": 6.63, "electron_affinity": 0.35}, "bottom": {"ionisation_energy": 6.24, "electron_affinity": -0.03}, "gap": 6.27}, "HSE06": {"top": {"ionisation_energy": 6.62, "electron_affinity": 0.44}, "bottom": {"ionisation_energy": 6.18, "electron_affinity": 0.01}, "gap": 6.18}}}, "r²SCAN+rVV10_structure": {"about": "Coordinations are Hoppe's effective ones, with their weighted bond lengths. An anion's charge is Bader's, with its hydrogens'. A face's anions are those down to 1.2 Å under its outer layer of cations.", "space_group_within_0.05_A": "P1", "its_cut_leaves_two_like_faces": false, "the_crystal": {"coordination": 6.8, "bond_A": 2.131, "bader_charge_e": 2.66, "anions": ["4 O on 3 cations at 2.10 Å, -1.32 e", "4 O on 4 cations at 2.17 Å, -1.34 e"]}, "layers_of_cations_from_the_top": {"coordination": [7.5, 6.6], "bond_A": [2.185, 2.124], "bader_charge_e": [2.7, 2.66]}, "spacings_between_them_A": [2.598], "their_changes_from_the_crystal's_percent": [3.1], "each_face's_anions_and_any_foreign_ones_inside": {"top": ["2 O on 3 cations at 2.09 Å, -1.29 e", "4 OH on 2 cations at 2.21 Å, -0.68 e"], "bottom": ["1 O on 4 cations at 2.22 Å, -1.33 e", "4 OH on 2 cations at 2.19 Å, -0.70 e"]}, "cell_A": [[5.015, 0.0, 0.0], [0.0, 5.225, 0.0], [0.0, 0.0, 20.8]], "fractional_positions": {"H": "0.9845 0.7690 0.6643; 0.0141 0.2702 0.6630; 0.3043 0.9991 0.6242; 0.7022 0.4985 0.6228; 0.7908 0.8950 0.3771; 0.2670 0.5312 0.3727; 0.9853 0.2056 0.3499; 0.4915 0.2066 0.3357", "O": "0.9362 0.7045 0.6227; 0.0677 0.2064 0.6216; 0.4394 0.8667 0.6141; 0.5675 0.3660 0.6120; 0.0587 0.8598 0.5142; 0.9562 0.3593 0.5108; 0.5455 0.7344 0.4979; 0.4676 0.2294 0.4946; 0.9254 0.7732 0.3921; 0.0676 0.2685 0.3886; 0.4154 0.6486 0.3810; 0.5787 0.1523 0.3744", "Hf": "0.2522 0.5437 0.5633; 0.7489 0.0423 0.5620; 0.2721 0.9530 0.4382; 0.7244 0.4609 0.4373"}}, "notes_on_the_results": {"doubts": ["By formal charges, the crystal's polarisation and any moved ions leave over 11 μC/cm² on each face. So its energy and stress include those of the field and the changed polarisation throughout it, and aren't its faces' own.", "Any faces with which it leaves its phase are passed over, so its faces needn't be those that it has at other thicknesses.", "Its polar shift is only rough, and can be off by up to 40% of the crystal's. It's taken from its middle cations' bonded anions alone, as the film is too thin or too rearranged for their whole cages.", "No barrier towards the lower film was calculated, so this one may only rest on a shoulder on the way there.", "The bare film leaves this phase, so the energy of the change from it includes that, and is only rough. "]}, "run_times": ["a crystal's r²SCAN+rVV10 relaxation in VASP, with steps from PET-MAD, 6 runs (12 atoms): 264 to 519 s each on 8 vCPUs (AMD EPYC).", "a search of the faces with the learned potential PET-MAD, 5 runs (12 to 24 atoms): 175 to 407 s each on 16 vCPUs (AMD EPYC, Intel Xeon).", "a film's r²SCAN+rVV10 relaxation in VASP, with steps from PET-MAD, 5 runs (12 atoms): 164 to 1,021 s each on 8 vCPUs (AMD EPYC, Intel Xeon).", "a film's r²SCAN+rVV10 relaxation in VASP, with steps from PET-MAD, 7 runs (24 atoms): 265 to 1,471 s each on 16 vCPUs (AMD EPYC, Intel Xeon).", "relaxations with the learned potential PET-MAD, 3 runs (12 to 24 atoms): 24 to 44 s each on 8 vCPUs (AMD EPYC).", "a film's single points in VASP, in r²SCAN+rVV10, r²SCAN, PBEsol and the LDA, with Bader's charges by critic2 (24 atoms): 195 s on 16 vCPUs (AMD EPYC).", "a film's one-shot HSE06 single point in VASP, after one in r²SCAN+rVV10, 2 runs (12 to 24 atoms): 95 to 106 s each on 16 vCPUs (Intel Xeon).", "a film's HSE06 single point in VASP, after one in r²SCAN+rVV10, 2 runs (12 to 24 atoms): 303 to 418 s each on 16 vCPUs (Intel Xeon).", "a crystal's single points in VASP, in r²SCAN+rVV10, r²SCAN, PBEsol and the LDA, with Bader's charges by critic2, 2 runs (12 atoms): 144 to 257 s each on 8 vCPUs (AMD EPYC).", "a crystal's one-shot HSE06 single point in VASP, after one in r²SCAN+rVV10, 3 runs (12 atoms): 109 to 135 s each on 8 vCPUs (AMD EPYC).", "a crystal's HSE06 single point in VASP, after one in r²SCAN+rVV10 (12 atoms): 427 s on 16 vCPUs (AMD EPYC).", "a crystal's HSE06 single point in VASP, after one in r²SCAN+rVV10, 2 runs (12 atoms): 583 to 599 s each on 32 vCPUs (AMD EPYC).", "a crystal's r²SCAN+rVV10 relaxation in VASP, with steps from PET-MAD, 3 runs (12 to 24 atoms): 415 to 482 s each on 16 vCPUs (AMD EPYC).", "a crystal's single points in VASP, in r²SCAN+rVV10, r²SCAN, PBEsol and the LDA, with Bader's charges by critic2 (12 atoms): 176 s on 16 vCPUs (AMD EPYC).", "a film's single points in VASP, in r²SCAN+rVV10, r²SCAN, PBEsol and the LDA, with Bader's charges by critic2 (12 atoms): 180 s on 8 vCPUs (Intel Xeon).", "a molecule's r²SCAN+rVV10 relaxation in VASP, and its single points in the other functionals (3 atoms): 457 s on 16 vCPUs (AMD EPYC)."]}